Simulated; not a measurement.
{"formula": "BaZr4(PO4)6", "space_group": "R-3", "property": "infrared spectrum", "method": {"name": "r²SCAN, from the harmonic vibrations at Γ and the Born charges", "program": "dft", "known_error": "In our tests of r²SCAN on 200 measured infrared and Raman lines of 41 crystals, half of the frequencies were within 1.6% and nine in ten within 7%, soft ones worst, but no intensity was compared with a measurement."}, "notes": ["By symmetry, the optical modes are 17Ag + 17Eg, seen in Raman spectra alone; and 17Au + 17Eu, seen in infrared spectra alone.", "Only a few kinds of bond are examined in naming a mode's motion, so it may also stretch others.", "The lines are at their harmonic, transverse frequencies. Stability away from Γ wasn't calculated. Intensities are areas, averaged over directions and for a mole of the formula as it's written. A relative one has the largest as 100, and is null where symmetry forbids the line. Brackets give the direction of the field that is absorbed. Only the main shares of the kinetic energy are given.", "The remaining notes are on the crystal's structure and ground state.", "The gap in r²SCAN is typically 20 to 30% too narrow, by our tests."], "values": {"infrared_active_lines": 34, "strongest_line_cm-1": 985, "its_intensity_km_per_mol": 11222, "total_intensity_km_per_mol": 42197, "highest_polar_longitudinal_frequency_cm-1": 1236, "lines": [{"frequency_cm-1": 39, "symmetry": "Eu (⊥ c)", "relative_intensity": 1, "raman_active": false, "kinetic_energy": "Ba 76%, O 16%"}, {"frequency_cm-1": 79, "symmetry": "Eg", "relative_intensity": null, "raman_active": true, "kinetic_energy": "O 86%", "motion": "turns PO₄ groups"}, {"frequency_cm-1": 106, "symmetry": "Eu (⊥ c)", "relative_intensity": 0, "raman_active": false, "kinetic_energy": "O 78%", "motion": "turns PO₄ groups"}, {"frequency_cm-1": 108, "symmetry": "Au (∥ c)", "relative_intensity": 0, "raman_active": false, "kinetic_energy": "O 57%, Ba 26%"}, {"frequency_cm-1": 116, "symmetry": "Ag", "relative_intensity": null, "raman_active": true, "kinetic_energy": "Zr 50%, O 45%"}, {"frequency_cm-1": 121, "symmetry": "Eg", "relative_intensity": null, "raman_active": true, "kinetic_energy": "O 49%, Zr 39%"}, {"frequency_cm-1": 131, "symmetry": "Eg", "relative_intensity": null, "raman_active": true, "kinetic_energy": "O 60%, Zr 28%"}, {"frequency_cm-1": 136, "symmetry": "Ag", "relative_intensity": null, "raman_active": true, "kinetic_energy": "O 96%", "motion": "turns PO₄ groups"}, {"frequency_cm-1": 144, "symmetry": "Au (∥ c)", "relative_intensity": 0, "raman_active": false, "kinetic_energy": "Ba 49%, O 45%"}, {"frequency_cm-1": 147, "symmetry": "Ag", "relative_intensity": null, "raman_active": true, "kinetic_energy": "O 69%, P 19%"}, {"frequency_cm-1": 151, "symmetry": "Eu (⊥ c)", "relative_intensity": 1, "raman_active": false, "kinetic_energy": "O 46%, Zr 37%"}, {"frequency_cm-1": 151, "symmetry": "Au (∥ c)", "relative_intensity": 1, "raman_active": false, "kinetic_energy": "O 66%, P 26%", "motion": "shifts PO₄ groups"}, {"frequency_cm-1": 159, "symmetry": "Eg", "relative_intensity": null, "raman_active": true, "kinetic_energy": "O 65%, Zr 22%"}, {"frequency_cm-1": 160, "symmetry": "Ag", "relative_intensity": null, "raman_active": true, "kinetic_energy": "O 45%, Zr 29%, P 26%", "motion": "shifts PO₄ groups"}, {"frequency_cm-1": 187, "symmetry": "Au (∥ c)", "relative_intensity": 0, "raman_active": false, "kinetic_energy": "O 93%", "motion": "turns PO₄ groups"}, {"frequency_cm-1": 191, "symmetry": "Eg", "relative_intensity": null, "raman_active": true, "kinetic_energy": "O 83%"}, {"frequency_cm-1": 194, "symmetry": "Eu (⊥ c)", "relative_intensity": 4, "raman_active": false, "kinetic_energy": "O 77%, Zr 17%", "motion": "turns PO₄ groups"}, {"frequency_cm-1": 204, "symmetry": "Ag", "relative_intensity": null, "raman_active": true, "kinetic_energy": "O 86%"}, {"frequency_cm-1": 222, "symmetry": "Eu (⊥ c)", "relative_intensity": 3, "raman_active": false, "kinetic_energy": "O 88%", "motion": "turns PO₄ groups"}, {"frequency_cm-1": 232, "symmetry": "Ag", "relative_intensity": null, "raman_active": true, "kinetic_energy": "Zr 55%, O 42%"}, {"frequency_cm-1": 233, "symmetry": "Au (∥ c)", "relative_intensity": 3, "raman_active": false, "kinetic_energy": "O 77%, Zr 19%", "motion": "turns PO₄ groups"}, {"frequency_cm-1": 245, "symmetry": "Eu (⊥ c)", "relative_intensity": 4, "raman_active": false, "kinetic_energy": "O 49%, Zr 47%"}, {"frequency_cm-1": 267, "symmetry": "Eg", "relative_intensity": null, "raman_active": true, "kinetic_energy": "O 73%, Zr 21%"}, {"frequency_cm-1": 275, "symmetry": "Eu (⊥ c)", "relative_intensity": 13, "raman_active": false, "kinetic_energy": "O 74%"}, {"frequency_cm-1": 275, "symmetry": "Au (∥ c)", "relative_intensity": 0, "raman_active": false, "kinetic_energy": "Zr 54%, O 39%"}, {"frequency_cm-1": 278, "symmetry": "Eg", "relative_intensity": null, "raman_active": true, "kinetic_energy": "O 48%, Zr 46%"}, {"frequency_cm-1": 284, "symmetry": "Ag", "relative_intensity": null, "raman_active": true, "kinetic_energy": "O 62%, Zr 33%"}, {"frequency_cm-1": 289, "symmetry": "Au (∥ c)", "relative_intensity": 9, "raman_active": false, "kinetic_energy": "O 66%, Zr 24%"}, {"frequency_cm-1": 313, "symmetry": "Eu (⊥ c)", "relative_intensity": 34, "raman_active": false, "kinetic_energy": "O 71%, Zr 23%"}, {"frequency_cm-1": 317, "symmetry": "Au (∥ c)", "relative_intensity": 25, "raman_active": false, "kinetic_energy": "O 67%, Zr 27%"}, {"frequency_cm-1": 322, "symmetry": "Eg", "relative_intensity": null, "raman_active": true, "kinetic_energy": "O 73%, Zr 20%"}, {"frequency_cm-1": 372, "symmetry": "Ag", "relative_intensity": null, "raman_active": true, "kinetic_energy": "O 81%, P 16%", "motion": "shifts PO₄ groups"}, {"frequency_cm-1": 376, "symmetry": "Eu (⊥ c)", "relative_intensity": 1, "raman_active": false, "kinetic_energy": "O 99%", "motion": "bends PO₄ groups"}, {"frequency_cm-1": 399, "symmetry": "Eg", "relative_intensity": null, "raman_active": true, "kinetic_energy": "O 94%", "motion": "bends PO₄ groups"}, {"frequency_cm-1": 413, "symmetry": "Ag", "relative_intensity": null, "raman_active": true, "kinetic_energy": "O 98%", "motion": "bends PO₄ groups"}, {"frequency_cm-1": 417, "symmetry": "Eu (⊥ c)", "relative_intensity": 1, "raman_active": false, "kinetic_energy": "O 98%", "motion": "bends PO₄ groups"}, {"frequency_cm-1": 420, "symmetry": "Au (∥ c)", "relative_intensity": 0, "raman_active": false, "kinetic_energy": "O 95%", "motion": "bends PO₄ groups"}, {"frequency_cm-1": 433, "symmetry": "Eg", "relative_intensity": null, "raman_active": true, "kinetic_energy": "O 98%", "motion": "bends PO₄ groups"}, {"frequency_cm-1": 438, "symmetry": "Ag", "relative_intensity": null, "raman_active": true, "kinetic_energy": "O 97%", "motion": "bends PO₄ groups"}, {"frequency_cm-1": 439, "symmetry": "Au (∥ c)", "relative_intensity": 0, "raman_active": false, "kinetic_energy": "O 87%", "motion": "bends PO₄ groups"}, {"frequency_cm-1": 544, "symmetry": "Eg", "relative_intensity": null, "raman_active": true, "kinetic_energy": "O 62%, P 37%", "motion": "bends PO₄ groups"}, {"frequency_cm-1": 545, "symmetry": "Eu (⊥ c)", "relative_intensity": 4, "raman_active": false, "kinetic_energy": "O 62%, P 36%", "motion": "bends PO₄ groups"}, {"frequency_cm-1": 561, "symmetry": "Au (∥ c)", "relative_intensity": 0, "raman_active": false, "kinetic_energy": "O 65%, P 32%", "motion": "bends PO₄ groups"}, {"frequency_cm-1": 567, "symmetry": "Ag", "relative_intensity": null, "raman_active": true, "kinetic_energy": "O 65%, P 34%", "motion": "bends PO₄ groups"}, {"frequency_cm-1": 575, "symmetry": "Eu (⊥ c)", "relative_intensity": 0, "raman_active": false, "kinetic_energy": "O 55%, P 40%", "motion": "bends PO₄ groups"}, {"frequency_cm-1": 578, "symmetry": "Au (∥ c)", "relative_intensity": 0, "raman_active": false, "kinetic_energy": "O 53%, P 43%", "motion": "bends PO₄ groups"}, {"frequency_cm-1": 585, "symmetry": "Ag", "relative_intensity": null, "raman_active": true, "kinetic_energy": "O 61%, P 33%", "motion": "bends PO₄ groups"}, {"frequency_cm-1": 597, "symmetry": "Eg", "relative_intensity": null, "raman_active": true, "kinetic_energy": "O 62%, P 31%", "motion": "bends PO₄ groups"}, {"frequency_cm-1": 627, "symmetry": "Au (∥ c)", "relative_intensity": 4, "raman_active": false, "kinetic_energy": "O 61%, P 38%", "motion": "bends PO₄ groups"}, {"frequency_cm-1": 628, "symmetry": "Eg", "relative_intensity": null, "raman_active": true, "kinetic_energy": "O 66%, P 32%", "motion": "bends PO₄ groups"}, {"frequency_cm-1": 638, "symmetry": "Eu (⊥ c)", "relative_intensity": 1, "raman_active": false, "kinetic_energy": "O 69%, P 27%", "motion": "bends PO₄ groups"}, {"frequency_cm-1": 653, "symmetry": "Ag", "relative_intensity": null, "raman_active": true, "kinetic_energy": "O 70%, P 24%", "motion": "bends PO₄ groups"}, {"frequency_cm-1": 985, "symmetry": "Eu (⊥ c)", "relative_intensity": 100, "raman_active": false, "kinetic_energy": "O 62%, P 38%", "motion": "stretches P–O antisymmetrically"}, {"frequency_cm-1": 996, "symmetry": "Eg", "relative_intensity": null, "raman_active": true, "kinetic_energy": "O 63%, P 36%", "motion": "stretches P–O antisymmetrically"}, {"frequency_cm-1": 1016, "symmetry": "Ag", "relative_intensity": null, "raman_active": true, "kinetic_energy": "O 60%, P 40%", "motion": "stretches P–O antisymmetrically"}, {"frequency_cm-1": 1018, "symmetry": "Au (∥ c)", "relative_intensity": 72, "raman_active": false, "kinetic_energy": "O 60%, P 40%", "motion": "stretches P–O antisymmetrically"}, {"frequency_cm-1": 1018, "symmetry": "Eg", "relative_intensity": null, "raman_active": true, "kinetic_energy": "O 69%, P 31%", "motion": "stretches P–O antisymmetrically"}, {"frequency_cm-1": 1021, "symmetry": "Eu (⊥ c)", "relative_intensity": 40, "raman_active": false, "kinetic_energy": "O 68%, P 32%", "motion": "stretches P–O antisymmetrically"}, {"frequency_cm-1": 1024, "symmetry": "Ag", "relative_intensity": null, "raman_active": true, "kinetic_energy": "O 63%, P 36%", "motion": "stretches P–O antisymmetrically"}, {"frequency_cm-1": 1028, "symmetry": "Eu (⊥ c)", "relative_intensity": 32, "raman_active": false, "kinetic_energy": "O 63%, P 37%", "motion": "stretches P–O antisymmetrically"}, {"frequency_cm-1": 1031, "symmetry": "Eg", "relative_intensity": null, "raman_active": true, "kinetic_energy": "O 61%, P 39%", "motion": "stretches P–O antisymmetrically"}, {"frequency_cm-1": 1045, "symmetry": "Au (∥ c)", "relative_intensity": 0, "raman_active": false, "kinetic_energy": "O 97%", "motion": "stretches P–O symmetrically"}, {"frequency_cm-1": 1057, "symmetry": "Eg", "relative_intensity": null, "raman_active": true, "kinetic_energy": "O 89%", "motion": "stretches P–O"}, {"frequency_cm-1": 1057, "symmetry": "Eu (⊥ c)", "relative_intensity": 10, "raman_active": false, "kinetic_energy": "O 89%", "motion": "stretches P–O"}, {"frequency_cm-1": 1080, "symmetry": "Ag", "relative_intensity": null, "raman_active": true, "kinetic_energy": "O 95%", "motion": "stretches P–O"}, {"frequency_cm-1": 1186, "symmetry": "Au (∥ c)", "relative_intensity": 10, "raman_active": false, "kinetic_energy": "O 69%, P 31%", "motion": "stretches P–O antisymmetrically"}, {"frequency_cm-1": 1201, "symmetry": "Au (∥ c)", "relative_intensity": 0, "raman_active": false, "kinetic_energy": "O 66%, P 34%", "motion": "stretches P–O antisymmetrically"}, {"frequency_cm-1": 1217, "symmetry": "Ag", "relative_intensity": null, "raman_active": true, "kinetic_energy": "O 65%, P 35%", "motion": "stretches P–O antisymmetrically"}]}, "structure": {"cell": {"a": 8.673, "c": 24.121}, "sites": [["Ba", "3a", 0, 0, 0], ["Zr", "6c", 0, 0, 0.1509], ["Zr", "6c", 0, 0, 0.3522], ["P", "18f", 0.0049, 0.2885, 0.7483], ["O", "18f", -0.0201, 0.1818, 0.8013], ["O", "18f", -0.0047, 0.8129, 0.9073], ["O", "18f", 0.0733, 0.223, 0.7002], ["O", "18f", 0.0573, 0.2194, 0.3989]], "relaxed_in": "r²SCAN", "starting_structure": "a measured one from the Crystallography Open Database"}, "ground_state": {"method": "r²SCAN", "program": "dft", "energy_above_hull_meV_per_atom": 0, "magnetic_order": "none"}, "notes_on_the_results": {"notes": ["The Born charges, as means over directions and each element's atoms, are 2.74 for Ba, 5.53 for Zr, 4.31 for P and −2.11 for O. A line's dipole needn't follow from the mean Born charges, since their principal values run from −4.36 to −1.00 for O."]}, "run_times": {"this_property": ["r²SCAN DFPT Γ-point phonons, permittivity and Born charges with their ground state (35 atoms, 25 k-points, further k-points of its own for the field's response): 83 s on 16 vCPUs (AMD EPYC)."]}}